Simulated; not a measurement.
{"formula": "C16H12N2O5Pb", "space_group": "C2/c", "property": "band gap", "method": {"name": "HSE06, without phonons or spin–orbit coupling, but for the values that name the coupling", "program": "dft", "known_error": "In our tests on 150 semiconductors to which it gave 1 to 4 eV, HSE06 missed the measured gap by 0.3 eV on average, and was up to about 1 eV too narrow in ionic ones."}, "notes": ["HSE06's band edges were sought on its k-mesh, at points where the ground state's bands lie at or near their edges, and where its own levels pointed to a narrower gap. So a place that symmetry doesn't fix is usually taken from those bands, and is only rough.", "The change that spin–orbit coupling makes to the gap is from HSE06 made self-consistent with it.", "Coordinates of k are in the reciprocal axes of the conventional cell."], "values": {"band_gap_eV": 3.2, "gap_type": "indirect", "valence_top_at": "zone-boundary point k = (0.5, 0.5, 0)", "conduction_bottom_at": "near k = (0.29, 0.44, −0.55)", "least_direct_gap_eV": 3.28, "least_direct_gap_at": "near k = (0.42, 0.08, −0.6)", "band_gap_with_spin_orbit_eV": 3.17, "least_direct_gap_with_spin_orbit_eV": 3.25}, "structure": {"cell": {"a": 10.098, "b": 19.584, "c": 8.707, "beta": 118.17}, "sites": [["N", "8f", 0.0544, 0.1447, 0.4273], ["H", "8f", 0.0569, 0.378, 0.4133], ["H", "8f", 0.0742, 0.4764, 0.9114], ["H", "8f", 0.1307, 0.0945, 0.659], ["H", "8f", 0.1433, 0.3147, 0.6839], ["H", "8f", 0.1715, 0.3996, 0.9959], ["H", "8f", 0.1905, 0.2014, 0.8378], ["Pb", "4e", 0, 0.0347, 0.25], ["C", "8f", 0.0292, 0.2051, 0.3429], ["C", "8f", 0.0296, 0.3311, 0.3382], ["C", "8f", 0.0595, 0.2683, 0.4321], ["C", "8f", 0.1162, 0.4303, 0.8769], ["C", "8f", 0.1104, 0.1446, 0.5987], ["C", "8f", 0.1195, 0.2666, 0.6145], ["C", "8f", 0.1446, 0.2046, 0.6976], ["C", "8f", 0.2353, 0.4504, 0.8241], ["O", "4e", 0, 0.6094, 0.25], ["O", "8f", 0.1599, 0.0118, 0.0705], ["O", "8f", 0.2268, 0.4276, 0.6854]], "relaxed_in": "r²SCAN+rVV10", "starting_structure": "a measured one from the Crystallography Open Database"}, "ground_state": {"method": "r²SCAN+rVV10", "program": "dft", "energy_above_hull_meV_per_atom": 200, "band_gap_eV": 2.19, "band_gap_with_spin_orbit_eV": 2.16, "magnetic_order": "none"}, "run_times": {"this_property": ["HSE06 single point with band energies (72 atoms, 12 k-points, bands at 5 k-points): 41 s on 32 vCPUs (AMD EPYC).", "HSE06 single point with band energies (72 atoms, 6 k-points, bands at 4 k-points): 36 s on 16 vCPUs (AMD EPYC).", "HSE06+SOC single point with band energies (72 atoms, 6 k-points, bands at 4 k-points): 3.3 min on 32 vCPUs (AMD EPYC).", "Together these used 2.3 vCPU-hours."]}}